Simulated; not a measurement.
{"formula": "Y2Ti2O7", "space_group": "Fd-3m", "property": "the electronic and static permittivities, Born charges and optical vibrations at Γ", "method": {"name": "the dielectric response, starting from the crystal as relaxed in BLYP", "program": "our DFT code", "run_in": "BLYP", "as_run": ["Our DFT code calculated the response to a field and the vibrations at Γ by perturbation theory in BLYP, for the relaxed crystal."], "by_quantity": ["birefringence: BLYP, of the electrons alone, at long wavelengths; in size", "refractive index: BLYP, of the electrons alone, at long wavelengths"], "in_general": "Perturbation theory gives the electronic permittivity and, except in most magnets, the Born charges. Where it can't take the ground state's functional, another stands in. Harmonic vibrations give the ions' part. Against measurements, r²SCAN's electronic permittivity was typically 5% off (HSE06's 2%), at worst 31% high or 66% low, and the top frequency 3%. Across 120 crystals, r²SCAN's static permittivity was typically 4% off below 20, and 21% above. Our DFT code gives the electrons' response and force constants. A repeat uses VASP. Our own scripts take slopes where runs give only forces or Berry phases, impose symmetry and sum rules, find the modes, and apply Gonze and Lee's formulas."}, "notes": ["Our DFT code calculated the response to a field and the vibrations at Γ by perturbation theory in BLYP, for the relaxed crystal."], "caution": "Some of these results are doubtful; see the notes after them.", "values": {"electronic_permittivity": 5.9, "static_permittivity": null, "refractive_index": 2.428, "birefringence": 0, "lowest_optical_vibration_at_Γ_in_cm⁻¹": -91, "highest_vibration_at_Γ_without_the_longitudinal_shift_in_cm⁻¹": 734, "highest_vibration_at_Γ_with_the_longitudinal_shift_in_cm⁻¹": 734}, "structure": {"origin_choice": 2, "cell": {"a": 10.248}, "sites": [["Y", "16c", 0, 0, 0], ["Ti", "16d", 0.5, 0.5, 0.5], ["O", "8a", 0.125, 0.125, 0.125], ["O", "48f", 0.4207, 0.125, 0.125]], "relaxed_in": "BLYP", "starting_structure": "a measured one from the Crystallography Open Database"}, "notes_on_the_results": {"notes": ["Electronic permittivity ε∞, with the ions held: 5.90. Well below the gap and above the vibrations, the mean gives a refractive index of 2.428.", "Born charges in e, as means over directions: Y +3.94, Ti +6.65, O1 −2.68, O2 −3.08 (principal values −4.96, −2.45 and −1.85).", "The static permittivity is too unsure to count as a result. A vibration at Γ is imaginary, at 91i cm⁻¹, so in BLYP the crystal would distort, unless zero-point motion or heat holds it. The ions' response holds only at a minimum. Moving the atoms along the vibration at 91i cm⁻¹ would lower the space group to I4_1md, R3m or Ima2, or further, depending on how its components are combined. From the electrons and the real vibrations alone, the static permittivity would be 81.7.", "Optical vibrations at Γ, without the longitudinal shift, run from 91i to 734 cm⁻¹, and number 63. Other imaginary ones lie at 81i and 25i cm⁻¹. The lowest one's kinetic energy is 72% Ti and 23% O, and the highest one's 100% O. With the field that a long polar wave brings, the polar vibrations reach 681 cm⁻¹ at most, so the highest frequency is still the 734 of one that isn't polar.", "By site, the lowest vibration's kinetic energy is 72% Ti and 22% O2."], "on_the_method": {"caveats": ["The static permittivity is too unsure to count as a result. A vibration at Γ is imaginary, at 91i cm⁻¹, so in BLYP the crystal would distort, unless zero-point motion or heat holds it.", "Other imaginary ones lie at 81i and 25i cm⁻¹."]}}, "run_times": {"this_calculation": ["Our DFT code, BLYP DFPT Γ-point phonons, permittivity and Born charges with their ground state (22 atoms, 4×4×4 k-mesh, 6×6×6 k-mesh for the field's response in a reduced basis): 1.7 min on 16 vCPUs (AMD EPYC)."]}}